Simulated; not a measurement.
{"material": "amorphous SiO₂/largely crystalline HfO₂ with an oxide layer of 50% Tb and 50% Tm", "family": "dipole layers between amorphous silica and largely crystalline hafnia", "design": {"dopant": "Tb", "codopant": "Tm", "share": 50}, "added_cations_1e14_per_cm2": {"Tb": 3.63, "Tm": 3.63}, "method": "Learned potentials made this structure. NEP89 quenched the two films, and PET-MAD relaxed them, and then, with every mass set to 25 u, melted the middle of the stack at 5000 K, held it at 3200 K for 4.5 ps, cooled it to 1400 K in 9 ps and then to 100 K, and relaxed it. r²SCAN in our DFT code at 500 eV (PAW, Γ point, dipole correction) then relaxed it for up to 12 steps, towards 0.12 eV/Å. Atoms tagged 0 stayed where the potentials put them, and those tagged 2 moved as one body. The undoped stacks' and crystalline oxides' values were calculated beforehand in our DFT code, with the same PAW files. A threshold shift is the vacuum step of a blank, which is the same stack with a layer of HfO₂, less this stack's. The learned potential is poor for open 4f shells, so it melted Y in place of Tb, and only the DFT relaxation tells the two apart. There Tb is trivalent, with its 4f electrons held in the core, so their levels are left out of the gap. The learned potential is poor for open 4f shells, so it melted Lu in place of Tm, and only the DFT relaxation tells the two apart. There Tm is trivalent, with its 4f electrons held in the core, so their levels are left out of the gap.", "check_against_measurements": "This method missed its check: for six elements, differences between mean shifts were 0.32 V off, where 0.25 was allowed and predicting no change gives 0.44. That supports a large change's direction, and not its size. The other quantities are unchecked. No measured shift was compared for Tb. No measured shift was compared for Tm.", "limits": "There is no silicon channel, gate metal or fixed charge, and the layer was put at the interface by hand. The potentials have no explicit long-range electrostatics. PET-MAD's energies favour large dipoles more than r²SCAN's do, so it probably exaggerates differences between layers. The slab's free faces can set its gap. The melt's height is fixed by an assumed volume for each oxide, which the added thickness mostly repeats.", "note": "This is one small glass. Its step scatters from glass to glass by 0.6 to 1.2 V, depending on the layer, so only the mean of many is a prediction. A state's shares are as our DFT code divides it among the atoms, and another division would give other shares.", "caution": "Some of these results are doubtful; see the notes after them.", "zero_of_the_shifts": "The blank only adds HfO₂ to HfO₂, which should shift nothing, yet its vacuum step lies 0.26 ± 0.05 V from that of the stack with no layer, for an unknown cause. So the zero of these shifts is unsure by about that much, and those from the blank were mostly more negative than the measured ones.", "threshold_shift_of_all_cells_V": {"mean": -0.295, "standard_error": 0.077, "cells": 128, "mean_from_the_stack_with_no_layer": -0.03}, "r2SCAN": {"vacuum_step_hafnia_less_silica_eV": -1.119, "slab_gap_eV": 4.329, "highest_filled_state_shares": {"Si": 0.0, "O": 0.96, "Hf": 0.04, "Tm": 0.0, "Tb": 0.0}, "lowest_empty_state_shares": {"Si": 0.0, "O": 0.38, "Hf": 0.62, "Tm": 0.0, "Tb": 0.0}, "threshold_shift_V": -0.734, "largest_force_left_eV_per_angstrom": 0.055, "dopants": {"Tb": {"effective_coordination_number": 5.59, "oxygen_bond_angstrom": 2.28, "share_of_its_oxygens_on_Si": 0.59, "share_of_its_oxygens_on_Hf": 0.45}, "Tm": {"effective_coordination_number": 5.39, "oxygen_bond_angstrom": 2.265, "share_of_its_oxygens_on_Si": 0.47, "share_of_its_oxygens_on_Hf": 0.65}}, "Si_O_Si_bridges": 40, "oxygens_on_one_Si": 16, "O_O_bonds": 0}, "structure_from_the_learned_potentials": {"cell_angstrom": [10.5, 10.5, 29.0], "elements": "Si Si Si O O O O O Si O O O O O O O O O Si O Si O O O Si O O O O O Si O Si O O Si Si O Si Si Si O O O Si O O O Si O O Si O Si Si O O O O O O O O Si O O O Si Si O Si Si Hf O O Hf Hf O Hf O O O O O O Hf O Hf O Hf Hf O O Hf Hf O O O O Hf O O Hf O O O O Hf Hf Hf O Hf O O O O O Hf O O O O O Hf O Hf Hf O Hf O O O Hf O Hf O O O O O Hf O O O O O Tm O Tm Tb O Tb Tm O O O O O O Tb Tb O Tm O", "tags": "10100011001001011011010010101011010110001111011001101101000110010101100012212221222112122222121212221112112111221111212111212122111122222121112111111111111111111111", "positions_angstrom": [[4.371, 8.239, 11.148], [5.356, 6.507, 5.801], [5.19, 2.566, 8.987], [4.18, 5.397, 5.64], [1.628, 4.806, 5.569], [1.114, 8.47, 7.735], [5.358, 1.975, 10.455], [6.91, 4.097, 11.479], [8.049, 5.33, 6.013], [6.78, 2.412, 8.466], [6.347, 9.199, 20.033], [6.089, 2.103, 5.949], [2.906, 4.525, 7.864], [9.791, 9.621, 14.77], [0.042, 10.028, 5.936], [8.962, 9.985, 12.252], [10.014, 1.813, 12.832], [6.75, 5.894, 5.208], [3.263, 5.392, 9.113], [5.426, 8.519, 12.366], [1.043, 8.726, 6.143], [5.334, 7.941, 9.824], [2.514, 9.02, 5.584], [9.442, 9.755, 8.269], [0.436, 1.63, 9.512], [4.476, 9.098, 7.487], [3.321, 7.116, 11.563], [7.927, 3.803, 6.521], [9.464, 7.533, 12.888], [8.487, 1.21, 6.718], [0.423, 4.635, 10.332], [1.668, 0.809, 10.179], [0.017, 8.71, 8.893], [0.075, 5.142, 11.818], [3.513, 2.834, 5.927], [8.954, 8.939, 13.508], [8.991, 1.041, 11.819], [0.571, 7.324, 5.483], [4.574, 1.642, 6.3], [4.758, 7.742, 8.321], [6.282, 2.645, 11.635], [9.566, 1.203, 10.287], [3.523, 9.587, 10.738], [1.616, 9.708, 12.547], [0.358, 5.767, 5.922], [0.777, 3.148, 9.881], [0.876, 8.878, 10.279], [5.62, 6.753, 7.384], [9.351, 6.058, 8.447], [1.862, 5.443, 10.029], [9.434, 4.941, 9.61], [4.083, 9.208, 5.906], [4.566, 4.192, 9.411], [1.208, 5.681, 15.345], [9.804, 0.37, 7.14], [9.604, 7.426, 9.261], [4.896, 7.964, 5.182], [0.142, 5.61, 7.542], [4.504, 1.344, 7.905], [7.484, 1.586, 11.951], [5.199, 1.105, 14.954], [0.369, 1.413, 7.845], [4.37, 0.25, 5.483], [4.349, 2.216, 14.104], [9.456, 5.36, 5.186], [2.644, 5.422, 16.178], [3.315, 7.041, 8.488], [1.967, 9.945, 10.984], [6.041, 7.896, 13.726], [8.207, 6.273, 7.333], [3.06, 4.377, 6.241], [7.349, 2.369, 6.93], [6.741, 5.539, 18.405], [9.952, 5.159, 23.762], [6.456, 7.966, 23.817], [8.135, 8.213, 19.776], [1.206, 9.117, 23.386], [9.954, 10.409, 23.763], [8.203, 3.866, 23.391], [10.416, 6.021, 16.273], [1.204, 7.647, 21.996], [1.202, 5.123, 21.804], [2.953, 5.159, 23.757], [8.188, 7.025, 18.132], [4.863, 1.33, 18.01], [2.954, 1.283, 22.287], [9.961, 7.253, 20.122], [8.206, 9.116, 23.391], [6.451, 2.716, 23.818], [6.453, 1.28, 22.293], [1.204, 3.867, 23.386], [8.202, 2.396, 22.004], [8.446, 9.783, 18.592], [2.955, 6.533, 22.288], [8.084, 2.878, 19.749], [4.712, 10.372, 21.805], [6.521, 6.761, 20.142], [2.955, 7.969, 23.813], [4.709, 5.123, 21.806], [4.704, 3.867, 23.388], [9.924, 2.093, 20.157], [4.898, 6.557, 18.059], [1.375, 8.296, 19.831], [8.205, 7.646, 22.002], [5.024, 8.136, 15.024], [0.832, 4.397, 18.56], [8.203, 5.12, 21.807], [9.746, 2.908, 14.461], [10.07, 5.974, 18.191], [2.797, 0.141, 18.346], [4.707, 7.647, 21.999], [9.952, 1.281, 22.29], [2.968, 3.905, 20.107], [0.352, 1.509, 15.698], [6.239, 3.971, 19.561], [2.964, 1.391, 20.116], [8.203, 10.371, 21.808], [4.935, 9.873, 16.018], [6.453, 5.157, 23.765], [2.926, 10.291, 16.224], [0.915, 4.106, 14.906], [1.791, 1.903, 17.99], [1.202, 10.372, 21.804], [6.531, 0.157, 18.644], [9.957, 7.968, 23.814], [4.752, 7.974, 19.619], [4.708, 9.117, 23.388], [1.202, 2.396, 21.996], [1.318, 2.797, 19.721], [3.172, 9.258, 19.82], [8.615, 4.564, 18.773], [4.056, 3.728, 17.776], [6.455, 6.53, 22.291], [4.705, 2.398, 21.998], [9.953, 6.532, 22.289], [6.454, 10.407, 23.766], [2.955, 10.41, 23.756], [3.033, 6.857, 20.207], [2.952, 2.719, 23.812], [8.223, 2.004, 15.413], [4.551, 2.796, 19.509], [6.488, 4.72, 16.589], [9.954, 2.718, 23.815], [7.777, 1.878, 18.047], [2.792, 1.79, 14.174], [4.475, 3.533, 15.092], [9.039, 0.368, 16.538], [6.218, 6.29, 13.767], [1.403, 0.074, 14.528], [1.182, 7.103, 12.171], [8.62, 4.402, 14.06], [2.879, 5.457, 18.506], [4.904, 5.625, 15.533], [6.441, 1.54, 20.194], [1.543, 6.728, 14.202], [4.84, 9.303, 17.955], [1.011, 9.812, 18.61], [5.15, 2.581, 12.804], [7.408, 8.718, 14.039], [8.184, 5.534, 12.455], [2.378, 2.991, 16.172], [6.804, 10.456, 16.584], [6.388, 2.507, 16.345], [1.293, 7.072, 18.3]]}, "structure_after_r2SCAN": {"cell_angstrom": [10.5, 10.5, 29.0], "elements": "Si Si Si O O O O O Si O O O O O O O O O Si O Si O O O Si O O O O O Si O Si O O Si Si O Si Si Si O O O Si O O O Si O O Si O Si Si O O O O O O O O Si O O O Si Si O Si Si Hf O O Hf Hf O Hf O O O O O O Hf O Hf O Hf Hf O O Hf Hf O O O O Hf O O Hf O O O O Hf Hf Hf O Hf O O O O O Hf O O O O O Hf O Hf Hf O Hf O O O Hf O Hf O O O O O Hf O O O O O Tm O Tm Tb O Tb Tm O O O O O O Tb Tb O Tm O", "tags": "10100011001001011011010010101011010110001111011001101101000110010101100012212221222112122222121212221112112111221111212111212122111122222121112111111111111111111111", "positions_angstrom": [[4.467, 8.2, 11.106], [5.356, 6.507, 5.801], [5.19, 2.559, 8.98], [4.18, 5.397, 5.64], [1.628, 4.806, 5.569], [1.114, 8.47, 7.735], [5.363, 1.928, 10.427], [7.092, 3.947, 11.399], [8.049, 5.33, 6.013], [6.78, 2.412, 8.466], [6.712, 9.098, 19.958], [6.089, 2.103, 5.949], [2.906, 4.525, 7.864], [9.999, 9.528, 14.7], [0.042, 10.028, 5.936], [9.154, 9.928, 12.195], [10.04, 1.85, 12.716], [6.75, 5.894, 5.208], [3.285, 5.389, 9.117], [5.492, 8.479, 12.35], [1.043, 8.726, 6.143], [5.419, 7.943, 9.78], [2.514, 9.02, 5.584], [9.442, 9.755, 8.269], [0.492, 1.605, 9.492], [4.476, 9.098, 7.487], [3.472, 7.002, 11.429], [7.927, 3.803, 6.521], [9.65, 7.465, 12.824], [8.487, 1.21, 6.718], [0.454, 4.594, 10.303], [1.73, 0.786, 10.158], [0.017, 8.71, 8.893], [0.147, 5.04, 11.813], [3.513, 2.834, 5.927], [9.151, 8.873, 13.44], [9.062, 0.977, 11.758], [0.571, 7.324, 5.483], [4.574, 1.642, 6.3], [4.758, 7.742, 8.321], [6.388, 2.532, 11.559], [9.617, 1.163, 10.228], [3.583, 9.527, 10.7], [1.743, 9.667, 12.521], [0.358, 5.767, 5.922], [0.829, 3.128, 9.828], [0.916, 8.865, 10.259], [5.62, 6.753, 7.384], [9.351, 6.058, 8.447], [1.868, 5.445, 10.02], [9.458, 4.941, 9.615], [4.083, 9.208, 5.906], [4.582, 4.183, 9.402], [1.493, 5.601, 15.241], [9.804, 0.37, 7.14], [9.608, 7.425, 9.257], [4.896, 7.964, 5.182], [0.142, 5.61, 7.542], [4.504, 1.344, 7.905], [7.513, 1.391, 11.851], [5.484, 1.001, 14.887], [0.369, 1.413, 7.845], [4.37, 0.25, 5.483], [4.591, 2.108, 14.083], [9.456, 5.36, 5.186], [2.928, 5.325, 16.07], [3.315, 7.041, 8.488], [2.032, 9.911, 10.949], [6.217, 7.822, 13.641], [8.207, 6.273, 7.333], [3.06, 4.377, 6.241], [7.349, 2.369, 6.93], [7.108, 5.452, 18.302], [10.328, 5.075, 23.671], [6.832, 7.882, 23.726], [8.494, 8.11, 19.69], [1.582, 9.033, 23.295], [10.33, 10.324, 23.672], [8.579, 3.782, 23.3], [10.731, 5.978, 16.191], [1.58, 7.563, 21.905], [1.579, 5.038, 21.713], [3.329, 5.075, 23.667], [8.555, 6.931, 18.046], [5.253, 1.266, 17.913], [3.33, 1.199, 22.197], [10.325, 7.148, 20.04], [8.582, 9.032, 23.3], [6.827, 2.632, 23.727], [6.829, 1.196, 22.202], [1.58, 3.783, 23.295], [8.578, 2.311, 21.913], [8.79, 9.69, 18.519], [3.331, 6.449, 22.197], [8.448, 2.783, 19.65], [5.089, 10.288, 21.714], [6.887, 6.663, 20.047], [3.331, 7.885, 23.722], [5.086, 5.039, 21.715], [5.081, 3.782, 23.297], [10.292, 2.017, 20.069], [5.261, 6.483, 17.951], [1.741, 8.185, 19.756], [8.581, 7.562, 21.911], [5.27, 8.024, 14.993], [1.188, 4.279, 18.425], [8.579, 5.035, 21.717], [9.948, 2.858, 14.398], [10.425, 5.883, 18.105], [3.153, 0.029, 18.295], [5.083, 7.563, 21.909], [10.328, 1.196, 22.2], [3.329, 3.824, 20.017], [0.618, 1.434, 15.602], [6.609, 3.882, 19.456], [3.348, 1.308, 20.025], [8.58, 10.286, 21.717], [5.263, 9.775, 15.959], [6.83, 5.073, 23.674], [3.253, 10.182, 16.182], [1.154, 4.036, 14.816], [2.134, 1.782, 17.926], [1.579, 10.288, 21.713], [6.882, 0.06, 18.579], [10.333, 7.884, 23.723], [5.112, 7.886, 19.537], [5.084, 9.033, 23.298], [1.578, 2.312, 21.906], [1.68, 2.707, 19.632], [3.529, 9.162, 19.774], [8.976, 4.46, 18.665], [4.433, 3.644, 17.685], [6.832, 6.446, 22.201], [5.081, 2.313, 21.908], [10.33, 6.447, 22.199], [6.831, 10.323, 23.676], [3.332, 10.325, 23.666], [3.405, 6.766, 20.12], [3.328, 2.635, 23.721], [8.475, 1.926, 15.366], [4.917, 2.72, 19.425], [6.809, 4.646, 16.497], [10.331, 2.634, 23.724], [8.133, 1.769, 17.968], [3.04, 1.669, 14.159], [4.741, 3.413, 15.075], [9.309, 0.297, 16.48], [6.409, 6.22, 13.643], [1.681, -0.064, 14.542], [1.313, 6.995, 12.073], [8.806, 4.352, 14.067], [3.234, 5.37, 18.415], [5.183, 5.53, 15.496], [6.804, 1.452, 20.11], [1.815, 6.646, 14.092], [5.159, 9.242, 17.911], [1.376, 9.706, 18.549], [5.3, 2.538, 12.758], [7.582, 8.655, 13.923], [8.334, 5.426, 12.408], [2.611, 2.914, 16.113], [7.124, 10.328, 16.515], [6.627, 2.438, 16.313], [1.646, 6.98, 18.215]]}, "notes_on_the_results": {"known_limit": "Where our DFT code holds a lanthanide's 4f shell in the core, it uses pslibrary's PAW files with an added f projector. That projector was set by agreement with VASP, so a repeat in VASP isn't wholly independent. "}, "run_times": ["melt and quench of 2 cells with the learned potential PET-MAD, 64 runs (164 atoms): 1,967 to 5,433 s each on 4 vCPUs (AMD EPYC, Intel Xeon).", "r²SCAN relaxation in our DFT code, 128 runs (164 atoms): 155 to 978 s each on 16 vCPUs (AMD EPYC, Intel Xeon).", "HSE06 single point in our DFT code, 4 runs (164 atoms): 608 to 1,750 s each on 16 vCPUs (AMD EPYC, Intel Xeon)."]}